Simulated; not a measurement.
{"formula": "VNi15Sn4", "space_group": "P4/mmm", "property": "Bader charges", "method": {"name": "r²SCAN, with Bader's analysis of the density", "program": "our DFT code", "known_error": "In our tests on over 100 crystals, our DFT code's and VASP's mean charges of an element differed by 0.01 e in the median, and by about 0.3 e at most, in perchlorates, where our DFT code's match a calculation with all the electrons."}, "notes": ["Sites are numbered by element in the order of the structure's list, and are given only where an element's atoms differ by 0.05 e or more.", "A Bader charge is not an oxidation state: in a salt it's usually smaller, and in an alloy it also counts how the atoms share the space.", "Our own script averages the atoms' charges, and gives any maximum of the density on a bond between two like atoms of a non-metal or metalloid to those atoms.", "Electrons between the atoms, as in an electride, count as an atom's unless the density has a maximum there.", "The values leave out spin–orbit coupling."], "values": {"mean_charges_e": {"V": 1.16, "Ni": -0.23, "Sn": 0.57}, "charges_of_unlike_sites_e": {"Ni1": -0.3, "Ni2": -0.19, "Ni3": -0.21, "Ni4": -0.2, "Ni5": -0.29, "Ni6": -0.19}, "mean_basin_volumes_Å3": {"V": 9.2, "Ni": 11.7, "Sn": 14.7}}, "structure": {"cell": {"a": 3.662, "c": 18.187}, "sites": [["V", "1a", 0, 0, 0], ["Ni", "1c", 0.5, 0.5, 0], ["Ni", "2e", 0, 0.5, 0.5], ["Ni", "2h", 0.5, 0.5, 0.1928], ["Ni", "2h", 0.5, 0.5, 0.3973], ["Ni", "4i", 0, 0.5, 0.0896], ["Ni", "4i", 0, 0.5, 0.2956], ["Sn", "2g", 0, 0, 0.1948], ["Sn", "2g", 0, 0, 0.3984]], "relaxed_in": "r²SCAN", "starting_structure": "a calculated one from the Alexandria database"}, "ground_state": {"method": "r²SCAN", "program": "our DFT code", "energy_above_hull_meV_per_atom": 4, "magnetic_order": "none"}, "run_times": {"this_property": ["Our DFT code, r²SCAN single point with Bader charges (20 atoms, 900 k-points): 70 s on 16 vCPUs (AMD EPYC)."]}}